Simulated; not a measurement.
{"formula": "LaRh6Ge4", "space_group": "P-6m2", "property": "optical response and colour of a metal", "method": {"name": "r²SCAN", "program": "dft", "known_error": "In our tests on 21 metals, its reflectance near 633 nm missed the measured one by 4 percentage points in the median, but by 19 to 28 in copper, TiN and AuAl₂, and in an earlier test by 38 in VN."}, "notes": ["The spectrum is that of independent particles, without local fields or spin–orbit coupling. The free electrons' damping isn't calculated, but taken as 0.1 eV. The transitions between bands are smeared by 0.1 eV, and their lifetimes, which would smooth peaks and dips, are left out.", "A reflectance is a flat surface's at normal incidence, and the colour is that of its mirror reflection in daylight. They and ε are means over polarisations. The film is free-standing and has that mean ε, and the sunlight is AM1.5G. The sphere is far smaller than the wavelength, and a value for a range is a mean over photon energy.", "r²SCAN misplaces the f levels of La, so the transitions from or to them are unreliable.", "The lowest plasmon is taken as the first energy at which ε₁ rises through zero with an ε₂ under 2, or under 5 if that zero is sharp. The strongest peak of energy loss can lie far higher. Over 8 eV ε₁ often grazes zero, so the plasmon can be many eV wide, and another zero could have counted. Its energy hasn't been tested against measurement."], "values": {"unscreened_plasma_energy_of_free_electrons_eV": 3.14, "least_unscreened_plasma_energy_over_polarisations_eV": 2.91, "polarisation_of_plasmon_and_onset": "along c", "lowest_plasmon_eV": 16.63, "interband_onset_eV": null, "reflectance_percent": {"450 nm": 52, "550 nm": 51, "633 nm": 55, "650 nm": 56}, "permittivity_at_633_nm": {"ε1": 1.4, "ε2": 23}, "interband_ε2": {"0.5 eV": 34, "0.75 eV": 44, "1 eV": 32, "1.25 eV": 27, "1.5 eV": 28, "2 eV": 22, "3 eV": 15, "5 eV": 9.4}, "colour_CIELAB": {"L*": 77, "a*": 2, "b*": 1, "C*": 3}, "sunlight_absorbed_by_an_opaque_piece_percent": 45, "daylight_through_a_10_nm_film_percent": 22, "width_of_hyperbolic_range_eV": 0.0, "absorption_of_a_small_sphere_in_water_um2_per_um3": {"400 to 700 nm": 13, "700 to 1350 nm": 4.2}, "mean_interband_ε2_from_800_to_2500_nm": 33}, "structure": {"cell": {"a": 7.175, "c": 3.883}, "sites": [["La", "1a", 0, 0, 0], ["Rh", "3j", 0.5329, 0.4671, 0], ["Rh", "3k", 0.2013, 0.7987, 0.5], ["Ge", "1c", "1/3", "2/3", 0], ["Ge", "3k", 0.7999, 0.2001, 0.5]], "relaxed_in": "r²SCAN", "starting_structure": "a calculated one from the Materials Project"}, "ground_state": {"method": "r²SCAN", "program": "dft", "energy_above_hull_meV_per_atom": 0, "magnetic_order": "none"}, "notes_on_the_results": {"notes": ["The free electrons' plasma energy is 3.14 eV (2.9 across c and 3.6 along c). The plasmon is given for light polarised along c, where the crystal conducts best. That polarisation's ε₁ first rises through zero at 0.59 eV, but with an ε₂ of 18 that is too damped to count as a plasmon. The lowest zero that is sharp, or has little loss, is the plasmon at 16.63 eV.", "Up to 8 eV, the mean ε₂ of the transitions between bands has a local peak of 44 at 0.7 eV. For light polarised along c, the ε₂ of the transitions between bands is already over 1 at 0.3 eV, the lowest energy that is looked at, so no onset is given. A clear window, in which it stays under 1 just above the plasmon, is looked for only where the plasmon lies under 5 eV.", "At 633 nm, by axis, ε is −1.1 + 21i across c and 6.5 + 26i along c.", "The absorption of a small sphere of it in water has no strong, clear peak between 0.5 and 5 eV, but rises to 46 μm² per μm³ by 5 eV. The sphere's plasmon needs ε₁ near −3.5 and a small ε₂.", "From 3.94 eV to 5.58 eV, ε₁ is negative for one polarisation and positive for another, and that is the widest of several such stretches. But to count as hyperbolic it has to be larger in size than ε₂ in both, and no such range is 0.05 eV wide. Within that stretch it comes nearest at 5.00 eV, where ε is 1.8 + 8.8i across c and −2.4 + 11i along c."]}, "run_times": {"this_property": ["r²SCAN single point with independent-particle optics (11 atoms, 396 k-points, 95 empty bands): 30 min on 4 vCPUs (AMD EPYC)."]}}